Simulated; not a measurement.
{"formula": "LiNb3O8", "space_group": "P2_1/c", "property": "vacancy", "of": {"defect": "Nb vacancy", "site": ["Nb", "4e", 0.2516, 0.7452, 0.4258], "charge": 0}, "method": {"name": "r²SCAN supercell, relaxed in a fixed cell", "program": "dft", "known_error": "In 25 pure metals the vacancy's energy was 0.3 eV from the measured one on average and up to 1.1 eV off, and five vacancies other than O's in compounds with a gap were 0.2 to 1.1 eV too low; no alloy or metallic compound was checked, and of magnetic compounds only two oxides, whose O vacancies were 0.3 and 0.9 eV too high."}, "notes": ["It is in a supercell of 96 atoms that repeats every 9.0 Å.", "In the compound the chemical potential of Nb is at most its element's, and wherever it is lower, the vacancy costs less by as much.", "Only the neutral defect was calculated, though in a crystal with a gap a charged one may cost less.", "An element's sites are numbered in the order in which the structure lists them.", "The remaining notes are on the crystal's structure and ground state.", "In a wide-gap oxide of Ti, V, Nb, Ta, Mo or W, the gap in r²SCAN is typically 0 to 15% below the measured edge of absorption, by our tests."], "values": {"formation_energy_with_its_atom_put_in_its_element_eV": 13.41, "the_same_with_no_atom_moved_eV": 19.06, "element_as": "bcc Nb (space group Im-3m)", "change_of_net_moment_muB": 1.0}, "structure": {"cell": {"a": 7.492, "b": 5.025, "c": 15.329, "beta": 107.31}, "sites": [["Li", "4e", 0.2393, 0.2425, 0.0793], ["Nb", "4e", 0.0189, 0.7416, 0.1649], ["Nb", "4e", 0.2516, 0.7452, 0.4258], ["Nb", "4e", 0.4912, 0.2333, 0.3314], ["O", "4e", 0.0003, 0.0625, 0.0986], ["O", "4e", 0.0851, 0.584, 0.7837], ["O", "4e", 0.1479, 0.0667, 0.451], ["O", "4e", 0.2364, 0.5973, 0.155], ["O", "4e", 0.279, 0.0813, 0.8451], ["O", "4e", 0.3527, 0.6031, 0.5395], ["O", "4e", 0.4143, 0.0678, 0.2177], ["O", "4e", 0.4613, 0.578, 0.8994]], "relaxed_in": "r²SCAN", "starting_structure": "a measured one from the Crystallography Open Database"}, "ground_state": {"method": "r²SCAN", "program": "dft", "energy_above_hull_meV_per_atom": 0, "magnetic_order": "none"}, "notes_on_the_results": {"notes": ["Of the sites that DFT relaxed, the cheapest is Nb2.", "Relaxing moves the nearest atoms: 5 O by between 1.38 Å inwards and 0.30 Å outwards. That counts only the distance from the site, and the whole move is up to 1.93 Å. The distances that shorten by 0.4 Å or more, to under 3.6 Å, are 1 O–O from 2.79 to 1.34 Å, 1 O–O from 2.98 to 1.35 Å, 1 Nb–O from 3.79 to 3.20 Å, 1 Nb–O from 4.11 to 3.22 Å, 1 Nb–O from 4.00 to 3.45 Å, 1 Nb–O from 4.85 to 3.60 Å and 5 more, which may include new bonds.", "The crystal's gap in r²SCAN is 3.60 eV, and the vacancy leaves 1.0 electrons in it, about 0.6 eV above the valence band, and 1.0 empty states in it, about 2.4 eV above the valence band. Further filled levels lie up to about 0.1 eV above the valence band.", "A learned potential (PET-OMat) gave DFT its first guesses. It also pushed the atoms around this vacancy to look for other minima, and the lowest that it reached in that way led DFT to a higher form. 12 further starting structures for DFT, on two of the sites, had a new bond or two between the vacancy's anions. Those gave no clearly lower form. Also relaxed: Nb2 from a pushed guess, 0.07 eV higher (its largest move is O's 1.88 Å, its shortest new contact is O–O at 1.30 Å and its highest filled level lies about 0.4 eV above the valence band); Nb1 from its first guess, 0.24 eV higher (its largest move is O's 1.78 Å and its shortest new contact is O–O at 1.31 Å); Nb3 from its first guess, 1.00 eV higher (its largest move is O's 1.84 Å and its shortest new contact is O–O at 1.24 Å); Nb2 from a starting structure with bonded anions, 1.55 eV higher; Nb1 from a starting structure with bonded anions, 1.71 eV higher; Nb2 from a starting structure with bonded anions, 1.88 eV higher; Nb2 from the undistorted crystal, 1.92 eV higher; Nb1 from a starting structure with bonded anions, 1.92 eV higher; Nb1 from a starting structure with bonded anions, 2.27 eV higher; Nb2 from a starting structure with bonded anions, 2.29 eV higher; Nb1 from a starting structure with bonded anions, 2.45 eV higher; Nb2 from a starting structure with bonded anions, 2.58 eV higher; and 3 more."]}, "run_times": {"this_property": ["The learned potential PET-OMat, relaxations of a supercell with a vacancy (95 atoms, 3 defect positions): 6.2 min on 16 vCPUs (AMD EPYC).", "r²SCAN relaxation in a fixed cell, 41 runs (9 k-points): from 74 s (96 atoms, 9 steps) to 6.5 min (95 atoms, spin-polarised, 17 steps) on 16 vCPUs, summing to 2.0 h.", "r²SCAN single point, 47 runs: from 13 s (48 atoms, 36 k-points) to 4.0 min (95 atoms, 9 k-points, spin-polarised) on 16 vCPUs (AMD EPYC), summing to 60 min.", "r²SCAN single point (48 atoms, 18 k-points): 31 s on 4 vCPUs (AMD EPYC).", "Together these used 50 vCPU-hours.", "Its runs, timed or not, include those on the perfect crystal, but not any shared ones behind its element's energy."]}}